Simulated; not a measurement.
{"formula": "CsTl3Cl6", "space_group": "P2_1/c", "property": "orbital make-up of the electronic states", "method": {"name": "r²SCAN+rVV10, with Löwdin's projections of the states", "program": "our DFT code", "known_error": "In our tests on 61 crystals, our DFT code and VASP agreed within 0.05 eV on a centre and 1 point on a share nine times in ten, but another choice of orbitals often changes a share by 10 to 60% of itself, and typically moves a centre by 0.1 eV, or by 0.3 for an early metal's d and 0.7 for a metal's p."}, "notes": ["Our DFT code projects the states on free atoms' orbitals, made orthogonal by Löwdin's method, and our own script averages over energy, so counts and shares are approximate.", "A shell's centre is the mean energy of the middle 80% of its filled states, over all its element's atoms, and its marks are the means around their 10% and 90% points. Its count includes its share of the bonds, so a formally empty shell has one too.", "Energies are from the valence-band top, and states are counted down to −17 eV. A shell may have gaps between its marks, so its centre is a mean and needn't be a level. Weight in a distant band can pull a mark far out, and the centre too.", "The shares of the highest filled and the lowest empty state are means over any states that are degenerate with them. Those within 0.3 eV can differ, since a flatter band nearby can outweigh that state.", "The rest of the states lies in shells that aren't named, such as most elements' outer s, or in no orbital, as between the atoms. Most metals' empty p shells aren't projected on, so their neighbours' counts and shares take in part of that weight.", "The empty d shell of Cs isn't projected on, so the other atoms' shares take in part of that weight.", "These states are calculated without spin–orbit coupling, which would split Cs 5p and Tl 6p.", "The remaining notes are on the crystal's structure and ground state.", "The gap of a halide in r²SCAN+rVV10 is typically 25 to 35% too narrow, by our tests."], "caution": "The crystal's structure or ground state is in some doubt; see the notes after the results.", "structure": {"cell": {"a": 7.197, "b": 8.63, "c": 13.268, "beta": 129.12}, "sites": [["Cs", "2a", 0, 0, 0], ["Tl", "2d", 0.5, 0, 0.5], ["Tl", "4e", 0.274, 0.0686, 0.7379], ["Cl", "4e", 0.1205, 0.1088, 0.2821], ["Cl", "4e", 0.2228, 0.6484, 0.0317], ["Cl", "4e", 0.4862, 0.26, 0.1145]], "relaxed_in": "r²SCAN+rVV10", "starting_structure": "a calculated one from the Alexandria database"}, "values": {"filled_shells": {"Cs 5p": {"electrons_per_atom": 6.0, "centre_eV": -6.75, "lower_mark_eV": -6.8, "upper_mark_eV": -6.4}, "Tl 6s": {"electrons_per_atom": 1.6, "centre_eV": -3.48, "lower_mark_eV": -6.3, "upper_mark_eV": -0.3}, "Tl 6p": {"electrons_per_atom": 0.9, "centre_eV": null, "lower_mark_eV": null, "upper_mark_eV": -1.4}, "Cl 3p": {"electrons_per_atom": 5.5, "centre_eV": -1.64, "lower_mark_eV": -3.6, "upper_mark_eV": -0.7}}, "shares_within_0.3_eV_of_the_valence_band_top_percent": {"Cl 3p": 64, "Tl 6s": 33, "Tl 6p": 2, "the rest": 1}, "shares_within_0.3_eV_of_the_conduction_band_bottom_percent": {"Cl 3p": 47, "Tl 6s": 44, "Tl 6p": 3, "the rest": 6}, "shares_of_the_highest_filled_state_percent": {"Cl 3p": 63, "Tl 6s": 34, "Tl 6p": 2, "the rest": 1}, "shares_of_the_lowest_empty_state_percent": {"Cl 3p": 44, "Tl 6s": 43, "Tl 6p": 5, "the rest": 7}}, "ground_state": {"method": "r²SCAN+rVV10", "program": "our DFT code", "energy_above_hull_meV_per_atom": 44, "magnetic_order": "none"}, "notes_on_the_results": {"notes": ["Part of Tl 6p lies far down, among the s bands, which pull its lower mark down to −14.2 eV, and can pull its centre too, which comes out at −5.58 eV, so neither is given as a value.", "The highest energy at which Cs 5p holds most of the states is −6.63 eV, and the next band begins 0.90 eV above that.", "The remaining notes are on the crystal's structure and ground state.", "The crystal's relaxation moved far from the starting structure."]}, "run_times": {"this_property": ["Our DFT code, r²SCAN+rVV10 single point with density of states (20 atoms, 36 k-points, 336-point k-mesh for the density of states): 87 s on 16 vCPUs (Intel Xeon)."]}}